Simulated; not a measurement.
{"material": "amorphous SiO₂/largely crystalline HfO₂ with an oxide layer of 75% Ti and 25% Ta", "family": "dipole layers between amorphous silica and largely crystalline hafnia", "design": {"dopant": "Ti", "codopant": "Ta", "share": 25}, "added_cations_1e14_per_cm2": {"Ta": 1.81, "Ti": 5.44}, "method": "Learned potentials made this structure. NEP89 quenched the two films, and PET-MAD relaxed them, and then, with every mass set to 25 u, melted the middle of the stack at 5000 K, held it at 3200 K for 4.5 ps, cooled it to 1400 K in 9 ps and then to 100 K, and relaxed it. r²SCAN at 500 eV (PAW, Γ point, dipole correction) then relaxed it for up to 12 steps, towards 0.12 eV/Å. Atoms tagged 0 stayed where the potentials put them, and those tagged 2 moved as one body. The undoped stacks' and crystalline oxides' values were calculated beforehand in the DFT code, with the same PAW files. A threshold shift is the vacuum step of a blank, which is the same stack with a layer of HfO₂, less this stack's.", "check_against_measurements": "This method missed its check: for six elements, differences between mean shifts were 0.32 V off, where 0.25 was allowed and predicting no change gives 0.44. That supports a large change's direction, and not its size. The other quantities are unchecked. Measured with Ti alone, in other stacks: about +0.25 V for 1 nm of its oxide (Maeng et al., Applied Physics Letters 96, 082905, 2010).", "limits": "There is no silicon channel, gate metal or fixed charge, and the layer was put at the interface by hand. The potentials have no explicit long-range electrostatics. PET-MAD's energies favour large dipoles more than r²SCAN's do, so it probably exaggerates differences between layers. The slab's free faces can set its gap. The melt's height is fixed by an assumed volume for each oxide, which the added thickness mostly repeats.", "note": "This is one small glass. Its step scatters from glass to glass by 0.6 to 1.2 V, depending on the layer, so only the mean of many is a prediction. A state's shares are as the DFT code divides it among the atoms, and another division would give other shares.", "zero_of_the_shifts": "The blank only adds HfO₂ to HfO₂, which should shift nothing, yet its vacuum step lies 0.26 ± 0.05 V from that of the stack with no layer, for an unknown cause. So the zero of these shifts is unsure by about that much, and those from the blank were mostly more negative than the measured ones.", "threshold_shift_of_all_cells_V": {"mean": -0.002, "standard_error": 0.066, "cells": 128, "mean_from_the_stack_with_no_layer": 0.263}, "r2SCAN": {"vacuum_step_hafnia_less_silica_eV": -1.507, "slab_gap_eV": 3.713, "highest_filled_state_shares": {"Si": 0.0, "O": 0.94, "Hf": 0.02, "Ti": 0.03, "Ta": 0.01}, "lowest_empty_state_shares": {"Si": 0.0, "O": 0.22, "Hf": 0.06, "Ti": 0.68, "Ta": 0.04}, "threshold_shift_V": 0.259, "largest_force_left_eV_per_angstrom": 0.089, "dopants": {"Ta": {"effective_coordination_number": 5.39, "oxygen_bond_angstrom": 1.964, "share_of_its_oxygens_on_Si": 0.08, "share_of_its_oxygens_on_Hf": 0.75}, "Ti": {"effective_coordination_number": 4.24, "oxygen_bond_angstrom": 1.873, "share_of_its_oxygens_on_Si": 0.15, "share_of_its_oxygens_on_Hf": 0.69}}, "Si_O_Si_bridges": 45, "oxygens_on_one_Si": 6, "O_O_bonds": 0}, "structure_from_the_learned_potentials": {"cell_angstrom": [10.5, 10.5, 29.0], "elements": "Si O O O O O O Si O Si O O Si O Si Si O O O O O O O Si O Si Si Si O Si O O Si O Si O O O Si Si O O O O O O Si Si O O O O O O Si Si O O O O O Si Si O O O O Si O Si O Si Hf O O Hf O O Hf Hf Hf O O Hf O O Hf O O O O O O Hf Hf O O Hf O O O O O O O O Hf O O Hf O O Hf Hf O O Hf O O O O O O Hf O Hf O O O Hf O O O Hf Hf Hf Hf O O O O O Hf Hf Ti Ti O Ti O O O O O Ti O O O O O Ta O Ti Ta O O O Ti O O", "tags": "1110101010101110100110010101011000111110100101100001110011010011010000012111122211122211212122121112111211122212212212112221211112122121212122221111111111111111111111111", "positions_angstrom": [[6.883, 4.19, 11.947], [2.373, 10.088, 11.572], [10.382, 6.026, 13.892], [4.388, 4.452, 6.107], [3.883, 9.18, 14.215], [7.135, 4.186, 6.04], [1.792, 2.229, 11.846], [8.097, 5.47, 6.416], [5.47, 4.939, 11.919], [2.338, 1.19, 5.852], [6.208, 1.31, 9.851], [5.652, 2.505, 7.485], [5.444, 7.385, 9.688], [6.92, 6.693, 9.851], [0.193, 6.249, 12.322], [0.326, 8.301, 8.477], [7.886, 9.136, 10.918], [5.387, 7.601, 8.085], [7.51, 8.94, 7.018], [6.654, 2.6, 12.043], [3.637, 6.434, 13.038], [2.685, 3.723, 7.82], [7.8, 0.941, 7.609], [1.57, 3.683, 11.082], [9.202, 10.196, 5.463], [5.858, 1.362, 11.442], [0.176, 9.542, 5.794], [4.031, 5.633, 11.668], [9.549, 5.746, 5.715], [2.839, 1.14, 11.229], [1.4, 7.407, 11.991], [5.148, 8.707, 5.823], [6.307, 1.23, 8.256], [0.181, 9.492, 7.408], [1.38, 8.853, 11.158], [6.073, 7.426, 15.643], [9.456, 8.098, 9.267], [4.221, 6.514, 10.297], [7.328, 5.273, 9.173], [5.132, 10.328, 6.079], [9.379, 6.909, 11.61], [1.743, 5.409, 5.879], [5.978, 4.854, 8.321], [2.986, 4.469, 11.226], [0.517, 6.892, 7.686], [3.097, 1.442, 9.64], [7.199, 3.976, 14.881], [0.481, 6.482, 6.112], [0.49, 7.967, 5.327], [2.345, 2.781, 5.394], [3.814, 0.568, 5.534], [5.408, 8.693, 10.668], [1.534, 8.556, 9.553], [0.499, 4.776, 11.65], [2.765, 4.144, 6.249], [6.256, 7.944, 6.754], [7.671, 4.392, 10.51], [6.777, 8.027, 12.997], [8.501, 5.274, 7.991], [4.297, 1.41, 11.851], [6.557, 0.323, 5.416], [7.849, 10.387, 6.347], [6.545, 9.049, 11.776], [10.366, 9.368, 11.394], [1.267, 0.123, 5.222], [1.185, 3.115, 9.587], [5.297, 0.058, 7.705], [2.272, 2.344, 8.565], [1.971, 1.234, 7.435], [5.749, 4.013, 6.931], [7.004, 6.656, 6.136], [9.228, 8.335, 10.84], [9.978, 2.148, 23.343], [0.529, 6.908, 16.365], [9.789, 7.438, 19.773], [0.35, 5.678, 19.654], [9.562, 2.164, 18.001], [3.58, 3.896, 23.769], [2.137, 7.395, 22.248], [4.728, 5.645, 23.336], [2.479, 0.01, 15.064], [9.381, 5.64, 18.075], [1.665, 8.85, 17.953], [9.976, 5.647, 23.351], [5.978, 5.646, 21.751], [6.02, 0.394, 23.717], [0.494, 2.151, 19.549], [1.869, 3.778, 20.155], [8.828, 7.398, 23.778], [9.55, 9.186, 18.0], [8.831, 0.404, 23.778], [1.941, 0.386, 19.879], [8.829, 3.896, 23.773], [4.726, 9.142, 23.341], [0.509, 9.121, 19.584], [0.727, 9.14, 21.766], [7.042, 2.174, 18.238], [8.396, 3.818, 18.258], [7.074, 7.404, 20.086], [0.771, 3.898, 23.716], [7.163, 4.049, 19.98], [7.594, 4.554, 13.382], [9.846, 3.875, 19.788], [3.255, 9.144, 21.954], [1.847, 7.429, 20.101], [6.596, 10.025, 14.827], [2.978, 7.336, 18.29], [8.507, 2.148, 21.954], [0.771, 0.397, 23.716], [7.393, 7.397, 22.244], [3.423, 0.27, 16.68], [3.579, 7.395, 23.768], [9.978, 9.146, 23.353], [5.709, 5.626, 19.655], [8.506, 9.149, 21.967], [3.252, 5.645, 21.952], [8.339, 0.451, 18.529], [0.734, 2.146, 21.76], [4.587, 3.918, 19.966], [1.65, 2.433, 17.888], [0.726, 5.65, 21.764], [3.258, 2.144, 21.959], [6.02, 3.902, 23.716], [5.69, 2.152, 19.695], [3.58, 0.393, 23.772], [10.361, 8.808, 16.023], [4.577, 7.346, 19.823], [0.497, 4.085, 15.963], [7.108, 0.385, 20.166], [7.394, 0.398, 22.25], [7.006, 2.371, 14.789], [8.505, 5.648, 21.963], [6.019, 7.392, 23.712], [8.305, 7.438, 18.262], [7.391, 3.898, 22.244], [3.042, 3.848, 18.552], [4.726, 2.145, 23.348], [6.957, 9.173, 18.29], [5.98, 2.152, 21.766], [8.578, 7.59, 16.152], [0.77, 7.397, 23.726], [5.98, 9.141, 21.759], [2.142, 3.895, 22.243], [2.143, 0.394, 22.245], [7.329, 8.439, 14.72], [3.121, 7.642, 14.408], [9.063, 9.478, 14.483], [10.064, 5.577, 15.701], [6.745, 5.96, 17.887], [3.559, 6.982, 16.148], [2.014, 1.937, 14.784], [4.224, 9.104, 18.335], [1.524, 8.654, 14.741], [0.624, 2.196, 15.851], [0.707, 0.209, 16.136], [1.823, 5.567, 18.31], [8.257, 0.488, 16.554], [6.392, 0.083, 12.258], [5.777, 4.621, 15.409], [8.113, 0.797, 14.824], [9.898, 0.402, 19.853], [5.351, 6.053, 16.417], [5.656, 9.057, 19.671], [4.137, 2.073, 18.365], [4.7, 0.286, 19.923], [9.707, 1.868, 14.696], [3.327, 0.338, 18.47], [4.304, 5.479, 18.023], [8.314, 4.384, 16.02]]}, "structure_after_r2SCAN": {"cell_angstrom": [10.5, 10.5, 29.0], "elements": "Si O O O O O O Si O Si O O Si O Si Si O O O O O O O Si O Si Si Si O Si O O Si O Si O O O Si Si O O O O O O Si Si O O O O O O Si Si O O O O O Si Si O O O O Si O Si O Si Hf O O Hf O O Hf Hf Hf O O Hf O O Hf O O O O O O Hf Hf O O Hf O O O O O O O O Hf O O Hf O O Hf Hf O O Hf O O O O O O Hf O Hf O O O Hf O O O Hf Hf Hf Hf O O O O O Hf Hf Ti Ti O Ti O O O O O Ti O O O O O Ta O Ti Ta O O O Ti O O", "tags": "1110101010101110100110010101011000111110100101100001110011010011010000012111122211122211212122121112111211122212212212112221211112122121212122221111111111111111111111111", "positions_angstrom": [[7.016, 4.055, 11.851], [2.475, 10.105, 11.554], [10.667, 6.058, 13.811], [4.388, 4.452, 6.107], [4.324, 8.913, 13.916], [7.135, 4.186, 6.04], [1.769, 2.224, 11.807], [8.097, 5.47, 6.416], [5.588, 4.78, 11.811], [2.338, 1.19, 5.852], [6.189, 1.256, 9.849], [5.652, 2.505, 7.485], [5.497, 7.329, 9.661], [6.976, 6.654, 9.848], [0.346, 6.296, 12.233], [0.326, 8.301, 8.477], [7.977, 9.249, 10.946], [5.387, 7.601, 8.085], [7.51, 8.94, 7.018], [6.764, 2.478, 11.998], [3.708, 6.169, 12.901], [2.685, 3.723, 7.82], [7.8, 0.941, 7.609], [1.589, 3.66, 11.0], [9.202, 10.196, 5.463], [5.861, 1.298, 11.441], [0.176, 9.542, 5.794], [4.139, 5.436, 11.523], [9.549, 5.746, 5.715], [2.869, 1.18, 11.215], [1.534, 7.416, 11.835], [5.148, 8.707, 5.823], [6.307, 1.23, 8.256], [0.181, 9.492, 7.408], [1.484, 8.882, 11.078], [6.572, 7.051, 15.308], [9.481, 8.099, 9.296], [4.299, 6.417, 10.237], [7.351, 5.236, 9.154], [5.132, 10.328, 6.079], [9.478, 6.988, 11.659], [1.743, 5.409, 5.879], [5.978, 4.854, 8.321], [3.079, 4.313, 11.038], [0.517, 6.892, 7.686], [3.136, 1.478, 9.633], [7.607, 3.679, 14.684], [0.481, 6.482, 6.112], [0.49, 7.967, 5.327], [2.345, 2.781, 5.394], [3.814, 0.568, 5.534], [5.468, 8.651, 10.6], [1.591, 8.611, 9.471], [0.6, 4.828, 11.538], [2.765, 4.144, 6.249], [6.256, 7.944, 6.754], [7.762, 4.292, 10.412], [6.912, 7.878, 12.806], [8.501, 5.274, 7.991], [4.31, 1.472, 11.87], [6.557, 0.323, 5.416], [7.849, 10.387, 6.347], [6.586, 9.007, 11.714], [10.484, 9.428, 11.33], [1.267, 0.123, 5.222], [1.135, 3.064, 9.54], [5.297, 0.058, 7.705], [2.272, 2.344, 8.565], [1.971, 1.234, 7.435], [5.749, 4.013, 6.931], [7.004, 6.656, 6.136], [9.303, 8.402, 10.865], [10.47, 1.842, 22.986], [1.028, 6.848, 16.226], [10.301, 7.136, 19.446], [0.868, 5.392, 19.299], [10.031, 1.877, 17.683], [4.072, 3.591, 23.412], [2.629, 7.09, 21.891], [5.22, 5.339, 22.978], [2.981, -0.164, 14.716], [9.907, 5.354, 17.687], [2.424, 8.79, 17.799], [10.468, 5.341, 22.994], [6.47, 5.34, 21.394], [6.512, 0.089, 23.36], [0.992, 1.869, 19.204], [2.379, 3.459, 19.799], [9.32, 7.093, 23.421], [10.155, 8.893, 17.71], [9.323, 0.098, 23.42], [2.422, 0.152, 19.576], [9.321, 3.59, 23.416], [5.219, 8.837, 22.984], [1.04, 8.871, 19.279], [1.219, 8.835, 21.409], [7.516, 1.837, 17.89], [8.873, 3.52, 17.929], [7.587, 7.112, 19.737], [1.263, 3.593, 23.359], [7.666, 3.759, 19.625], [7.857, 4.388, 13.213], [10.344, 3.606, 19.436], [3.747, 8.838, 21.597], [2.329, 7.119, 19.748], [7.103, 9.782, 14.709], [3.522, 7.039, 17.996], [8.999, 1.843, 21.597], [1.263, 0.092, 23.359], [7.885, 7.092, 21.887], [3.986, -0.004, 16.308], [4.072, 7.09, 23.411], [10.47, 8.841, 22.996], [6.211, 5.308, 19.32], [8.998, 8.844, 21.61], [3.744, 5.34, 21.595], [8.858, 0.162, 18.188], [1.226, 1.84, 21.403], [5.099, 3.588, 19.608], [2.061, 2.253, 17.483], [1.218, 5.344, 21.407], [3.75, 1.839, 21.602], [6.513, 3.596, 23.359], [6.12, 1.784, 19.327], [4.072, 0.088, 23.415], [10.753, 8.694, 15.651], [5.078, 7.05, 19.514], [0.94, 3.95, 15.637], [7.567, 0.045, 19.802], [7.886, 0.093, 21.892], [7.528, 2.064, 14.57], [8.997, 5.343, 21.606], [6.512, 7.086, 23.355], [8.845, 7.169, 17.95], [7.883, 3.593, 21.887], [3.548, 3.53, 18.2], [5.218, 1.84, 22.991], [7.552, 8.88, 17.933], [6.472, 1.846, 21.408], [9.054, 7.381, 15.853], [1.262, 7.092, 23.369], [6.473, 8.836, 21.402], [2.634, 3.589, 21.886], [2.635, 0.089, 21.888], [7.738, 8.192, 14.435], [3.491, 7.427, 14.237], [9.494, 9.222, 14.015], [10.531, 5.488, 15.605], [7.25, 5.692, 17.57], [4.038, 6.724, 15.912], [2.565, 1.807, 14.538], [4.907, 8.724, 17.866], [1.953, 8.498, 14.474], [1.159, 2.056, 15.57], [1.25, 0.025, 15.82], [2.345, 5.276, 17.973], [9.053, 0.042, 16.199], [6.287, -0.012, 12.262], [6.15, 4.219, 15.236], [8.687, 0.531, 14.517], [10.367, 0.127, 19.544], [5.825, 5.741, 16.142], [6.222, 8.742, 19.302], [4.528, 1.707, 18.084], [5.154, -0.108, 19.568], [10.219, 1.637, 14.394], [3.813, -0.168, 18.089], [4.802, 5.185, 17.732], [8.731, 4.098, 15.79]]}, "run_times": ["melt and quench of 2 cells with the learned potential PET-MAD, 64 runs (169 atoms): 2,321 to 8,262 s each on 4 vCPUs (AMD EPYC, Intel Xeon).", "r²SCAN relaxation, 128 runs (169 atoms): 108 to 1,834 s each on 16 vCPUs (AMD EPYC, Intel Xeon).", "HSE06 single point, 4 runs (169 atoms): 456 to 996 s each on 16 vCPUs (AMD EPYC, Intel Xeon)."]}